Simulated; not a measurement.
{"formula": "CoNiAs", "space_group": "P4/nmm", "property": "orbital make-up of the electronic states", "method": {"name": "r²SCAN, with Löwdin's projections of the states", "program": "our DFT code", "known_error": "In our tests on 61 crystals, our DFT code and VASP agreed within 0.05 eV on a centre and 1 point on a share nine times in ten, but another choice of orbitals often changes a share by 10 to 60% of itself, and typically moves a centre by 0.1 eV, or by 0.3 for an early metal's d and 0.7 for a metal's p."}, "notes": ["Our DFT code projects the states on free atoms' orbitals, made orthogonal by Löwdin's method, and our own script averages over energy, so counts and shares are approximate.", "A shell's centre is the mean energy of the middle 80% of its filled states, over all its element's atoms, and its marks are the means around their 10% and 90% points. Its count includes its share of the bonds, so a formally empty shell has one too.", "Energies are from the Fermi level, and states are counted down to −12 eV, or −17 for As 4s and As 4p. A shell may have gaps between its marks, so its centre is a mean and needn't be a level. Weight in a distant band can pull a mark far out, and the centre too.", "Densities of states are of both spins, and are converged to about 5%, except beside narrow peaks and in dips. Those at the Fermi level are averaged over about 0.1 eV, so beside a steep edge they take in its tail.", "The rest of the states lies in shells that aren't named, such as most elements' outer s, or in no orbital, as between the atoms. Most metals' empty p shells aren't projected on, so their neighbours' counts and shares take in part of that weight.", "The remaining notes are on the crystal's structure and ground state.", "r²SCAN puts the magnetic metals Cr, Fe and Co too low in energy beside many of their compounds, so one that has been made can seem unstable, most of all where that element is among its competing phases.", "r²SCAN can give a metal moments that are too large, or that the real one lacks, and can choose the wrong order."], "caution": "The crystal's structure or ground state is in some doubt; see the notes after the results.", "values": {"filled_shells": {"Co 3d": {"electrons_per_atom": 7.9, "centre_eV": -1.99, "lower_mark_eV": -4.2, "upper_mark_eV": -0.6}, "Ni 3d": {"electrons_per_atom": 8.9, "centre_eV": -2.36, "lower_mark_eV": -4.5, "upper_mark_eV": -0.9}, "As 4s": {"electrons_per_atom": 1.6, "centre_eV": -12.74, "lower_mark_eV": -13.8, "upper_mark_eV": -8.2}, "As 4p": {"electrons_per_atom": 3.8, "centre_eV": -5.27, "lower_mark_eV": -7.3, "upper_mark_eV": -2.2}}, "states_at_the_fermi_level_per_eV_per_atom": 0.27, "mean_states_per_eV_per_atom_in_ranges_from_the_fermi_level": {"−1.5 to 0 eV": 1.26, "−0.3 to 0 eV": 0.59, "0 to 0.3 eV": 0.27, "0 to 1.5 eV": 0.58}, "shares_at_the_fermi_level_percent": {"Co 3d": 41, "Ni 3d": 39, "As 4p": 15, "As 4s": 1, "the rest": 4}, "states_at_the_fermi_level_per_eV_per_atom_of_its_element": {"Co 3d": 0.33, "Ni 3d": 0.32, "As 4s": 0.011, "As 4p": 0.12}}, "structure": {"origin_choice": 2, "cell": {"a": 3.526, "c": 5.923}, "sites": [["Co", "2c", 0.25, 0.25, 0.3544], ["Ni", "2a", 0.75, 0.25, 0], ["As", "2c", 0.25, 0.25, 0.7356]], "relaxed_in": "r²SCAN", "starting_structure": "a calculated one from the Alexandria database"}, "ground_state": {"method": "r²SCAN", "program": "our DFT code", "energy_above_hull_meV_per_atom": 102, "magnetic_order": "antiferromagnetic"}, "notes_on_the_results": {"notes": ["Within 1.5 eV of the Fermi level the density of states, per eV and atom and averaged over about 0.1 eV, is highest (1.88) at −1.30 eV. Within 1.5 eV of the Fermi level it is lowest (0.25) at +0.10 eV.", "The remaining notes are on the crystal's structure and ground state.", "Another structure of this formula, one from OQMD in space group P4/nmm too but with its atoms arranged differently, lies 30 meV per atom below the crystal.", "In its magnetic order, a distortion strains the crystal by up to 0.3%, which is averaged out in the structure that is given."]}, "run_times": {"this_property": ["Our DFT code, r²SCAN single point with density of states (12 atoms, 294 k-points, 1,859-point k-mesh for the density of states, spin-polarised): 61 s on 16 vCPUs (Intel Xeon)."]}}